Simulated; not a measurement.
{"formula": "NaC3O3N3H3Cl", "space_group": "P6_3/mmc", "property": "elastic stiffness", "method": {"name": "r²SCAN, from the stresses under strains of about 1% with the atoms relaxed, at 0 K", "program": "dft", "known_error": "In our tests of r²SCAN on semiconductors and insulators without moments, the bulk modulus was typically 6% from the measured one (167 crystals), and the shear modulus 4%, mostly too high (57)."}, "notes": ["The constants are the independent ones, in Voigt's notation, with x along a and y in the plane of a and b.", "The first three moduli are a polycrystal's, as Hill's means of Reuss's and Voigt's bounds, and they give the sound speeds and the Debye temperature. The hydrostatic bulk modulus is a single crystal's, in the limit of zero pressure. The minimum conductivity is Cahill's estimate of what vibrations alone would carry in the same solid fully disordered, at high temperature, and isn't the crystal's.", "Cahill's estimate counts every atom, as if the stiff vibrations within a molecule carried heat like the rest, so it may be far too high.", "An elastically stable crystal can still have unstable vibrations.", "The remaining notes are on the crystal's structure and ground state.", "The gap in r²SCAN is typically 20 to 30% too narrow, by our tests."], "caution": "Some of these results are doubtful; see the notes after them.", "structure": {"cell": {"a": 7.673, "c": 6.352}, "sites": [["Na", "2a", 0, 0, 0], ["C", "6h", 0.7718, 0.5436, 0.25], ["O", "6h", 0.8641, 0.7282, 0.25], ["N", "6h", 0.5663, 0.1326, 0.25], ["H", "6h", 0.4883, 0.9766, 0.25], ["Cl", "2c", "1/3", "2/3", 0.25]], "relaxed_in": "r²SCAN", "starting_structure": "a measured one from the Crystallography Open Database"}, "values": {"bulk_modulus_GPa": 33.1, "shear_modulus_GPa": 10.9, "young_modulus_GPa": 29.4, "poisson_ratio": 0.35, "elastically_stable": true, "elastic_constants_GPa": {"C11": 88.7, "C12": 52.5, "C13": 8.5, "C33": 35.1, "C44": 3.7}, "density_g_per_cm3": 1.92, "hydrostatic_bulk_modulus_GPa": 27.1, "bulk_modulus_bounds_GPa": [27.1, 39.1], "shear_modulus_bounds_GPa": [7.1, 14.6], "universal_anisotropy_index": 5.7, "bulk_over_shear_modulus": 3.04, "young_moduli_along_x_y_z_GPa": [57.3, 57.3, 34.1], "linear_compressibilities_along_x_y_z_per_TPa": [5.53, 5.53, 25.8], "longitudinal_sound_speed_km_per_s": 4.98, "transverse_sound_speed_km_per_s": 2.38, "mean_sound_speed_km_per_s": 2.68, "debye_temperature_K": 352, "minimum_lattice_thermal_conductivity_W_per_m_K": 1.1}, "ground_state": {"method": "r²SCAN", "program": "dft", "energy_above_hull_meV_per_atom": 0, "magnetic_order": "none"}, "notes_on_the_results": {"notes": ["The crystal is so anisotropic that its polycrystal's moduli are only a rough guide."]}, "run_times": {"this_property": ["r²SCAN relaxation in a fixed cell for the elastic constants, 5 runs (28 atoms, 80 k-points): from 5 s (3 steps) to 18 s (5 steps) on 16 vCPUs (AMD EPYC), summing to 56 s."]}}